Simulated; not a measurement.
{"formula": "Cu3SbSe3", "space_group": "Pnma", "property": "the gap and the moments in HISS, a hybrid with two range separations", "method": {"name": "a middle-range hybrid, starting from the crystal as relaxed in r²SCAN", "program": "dft", "run_in": "HISS", "in_general": "HISS has exact exchange only at middle range (Lucero et al., 2012). Spin–orbit coupling and zero-point motion are left out. Allowing for those, in our tests it usually beat HSE06 in main-group semiconductors above 1.5 eV (tetrahedral ones mostly within 0.3), copper and silver halides, and wide-gap ionic crystals, though there it stays too narrow. Narrower gaps were too wide, and transition-metal oxides' by up to 3 eV. The DFT code gives the levels and the moments, and our own scripts find the band edges among them.", "caveats": ["The authors of HISS fitted its three parameters partly to the band gaps of a small set of solids, and this crystal may have been among them."]}, "notes": ["The DFT code calculated the crystal as relaxed in r²SCAN, with no atom moved, in HISS, which has exact exchange only at middle range, on PBE: at most 36%, where two electrons are 0.8 Å apart, and none where they meet or are far apart."], "values": {"band_gap_by_HISS_in_eV": 1.62, "excess_of_the_least_direct_gap_over_the_band_gap_by_HISS_in_eV": 0.22}, "structure": {"cell": {"a": 8.017, "b": 10.604, "c": 6.829}, "sites": [["Cu", "4c", 0.209, 0.25, 0.0532], ["Cu", "8d", 0.1034, 0.0508, 0.2269], ["Sb", "4c", 0.2472, 0.25, 0.6165], ["Se", "4c", 0.0089, 0.25, 0.3555], ["Se", "8d", 0.1576, 0.0598, 0.8449]], "relaxed_in": "r²SCAN", "starting_structure": "a measured one from the Crystallography Open Database"}, "notes_on_the_results": {"notes": ["Band gap (HISS): 1.62 eV, indirect, from Γ to a point near k = (0, 0.23, 0.27). At their nearest, the two edges' k-points lie 0.28 Å⁻¹ apart. The least direct gap is 1.84 eV, at a point near k = (0.16, 0, 0). r²SCAN's own gap is 0.73 eV, from Γ to the zone-boundary point k = (0, 0.5, 0.5), and its least direct gap is 0.89 eV. Here k is in the reciprocal axes of the conventional cell."]}, "run_times": {"this_calculation": ["HISS single point with band energies (28 atoms, 36 k-points, bands at 8 k-points): 17 min on 32 vCPUs (Intel Xeon)."]}}